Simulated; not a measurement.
{"formula": "Na2Cr2AsSe6", "space_group": "C2/m", "property": "magnetic ground state among collinear orders", "method": {"name": "r²SCAN", "program": "dft", "known_error": "On insulators without a U in our tests, it told rightly whether a magnet has a net moment or is an antiferromagnet in 124 of 135, missed measured ordered moments by 0.4 μB on average, and gave an order to 9 of 22 that really have none. Its competing phases and elements may have used any of our builds. Put on one zero, their energies agreed within 0.13 meV per atom in nine of ten, but about one magnetic run in fifty ended in another state."}, "notes": ["The moments are spins alone, and a site's is that within a sphere whose radius is about 0.4 of its atom's shortest bond.", "A label such as Se1 counts that element's sites, in the structure's order."], "caution": "Some of these results are doubtful; see the notes after them.", "values": {"magnetic_order": "ferromagnetic", "kind_of_order_is_decided_in_this_method": false, "net_moment_μB_per_formula_unit": 5.0, "magnetisation_T": 0.23, "site_moments_μB": {"Cr": 2.82, "Se1": -0.14, "Se2": -0.13}, "list_of_orders": [{"order": "parallel spins", "energy_meV_per_magnetic_atom": 0}, {"order": "spins opposed in none of the Cr–Cr pairs at 3.71 Å and half at 7.26 Å", "energy_meV_per_magnetic_atom": 0.4}, {"order": "spins opposed in none of the Cr–Cr pairs at 3.71 Å and all at 7.26 Å", "energy_meV_per_magnetic_atom": 0.7}, {"order": "spins opposed in all of the Cr–Cr pairs at 3.71 Å and all at 7.26 Å", "energy_meV_per_magnetic_atom": 104}]}, "structure": {"cell": {"a": 6.439, "b": 11.205, "c": 7.258, "beta": 106.61}, "sites": [["Na", "4g", 0, 0.1628, 0], ["Cr", "4h", 0, 0.3325, 0.5], ["As", "2c", 0, 0, 0.5], ["Se", "4i", 0.2772, 0, 0.2989], ["Se", "8j", 0.2354, 0.1713, 0.7005]], "relaxed_in": "r²SCAN", "starting_structure": "a calculated one from the Alexandria database"}, "ground_state": {"method": "r²SCAN", "program": "dft", "energy_above_hull_meV_per_atom": 14}, "notes_on_the_results": {"notes": ["By their coarse meshes of k-points, the list's energies can be several meV off.", "The magnetic order is undecided, since the lowest states are too close to rank with confidence. One of them has opposed spins and no net moment, and the values are for another.", "This is the lowest state found from 14 collinear starts. The list's distances and energies, per Cr, are from rougher runs with fewer k-points, on the structure relaxed from parallel spins. With the full k-points, and relaxed only where that promised a gain, the best other state of short period (spins opposed in none of the pairs at 3.71 Å and all at 7.26 Å) lies 0.8 meV per Cr higher. An order that turns over less often, as with two layers up and two down, or unevenly, as with one spin in four, lies closer to parallel spins, at +0.4 meV per Cr with the full k-points, but isn't counted as the best other state. The gap depends on the order: in r²SCAN and on the same k-points, another state, with opposed spins and no net moment, has a gap that is 0.05 eV wider. The list leaves out further states, from +105 up.", "Without a U, the gap in r²SCAN of a compound with moments on an open d shell can be several times too narrow."]}}